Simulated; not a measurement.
{"formula": "BiCu3S3", "space_group": "P2_12_12_1", "property": "point defect", "of": {"defect": "Bi on S's site", "site": ["S", "4a", 0.118, 0.5514, 0.7491]}, "method": {"name": "r²SCAN supercell at one k-point, searched from several starting structures in PBEsol, corrected for its size, and set against HSE06's band edges", "program": "VASP 6.6.1, with our DFT code for the band edges and the permittivity, and pydefect 0.10.1 for the correction"}, "notes": ["The remaining notes are on the crystal's structure and ground state.", "r²SCAN puts Cu's and Ag's filled d levels too high, so such a compound's gap is typically 0.6 to 1.1 eV too narrow, and can close.", "With spin–orbit coupling a gap in r²SCAN is usually too narrow, so it needn't be nearer the real one than the gap without."], "caution": "Some of these results are doubtful; see the notes after them.", "values": {"host_band_gap_eV": 1.71, "stable_charges": [0, -1], "transition_levels": [{"charges": "0/-1", "above_valence_band_eV": 0.87, "below_conduction_band_eV": 0.84}], "formation_energy_with_fermi_level_at_valence_band_top_eV": {"+1": 1.69, "0": 1.6, "-1": 2.47}, "formation_energy_with_fermi_level_in_mid_gap_eV": 1.6, "growth_for_these_energies": {"favours_the_defect": "most", "chemical_potentials_from_elements_at_0_K_eV": {"Bi": -0.11, "S": -0.67}, "in_equilibrium_with": ["the phases into which the crystal would decompose, in its place", "elemental Cu", "solid Cu₃S₂ (structure by analogy)", "solid BiCuS₂ from the Materials Project"]}, "unpaired_electrons": {"0": 1, "-1": 0}, "capture_of_a_carrier": {"charge_before": -1, "captures": "hole", "zero_phonon_line_eV": 0.87, "relaxation_energy_eV": 0.15, "mean_phonon_energy_meV": 11, "huang_rhys_factor": null, "classical_barrier_to_nonradiative_capture_eV": 0.88, "emission_peak_if_radiative_eV": 0.72, "emission_width_at_300_K_eV": 0.21}}, "structure": {"cell": {"a": 6.659, "b": 7.73, "c": 10.46}, "sites": [["Bi", "4a", 0.1232, 0.1961, 0.263], ["Cu", "4a", 0.0256, 0.5599, 0.5417], ["Cu", "4a", 0.0645, 0.1734, 0.5962], ["Cu", "4a", 0.1282, 0.3637, 0.9145], ["S", "4a", 0.0932, 0.8088, 0.4271], ["S", "4a", 0.1019, 0.8271, 0.0585], ["S", "4a", 0.118, 0.5514, 0.7491]], "relaxed_in": "r²SCAN", "starting_structure": "a measured one from the Crystallography Open Database"}, "ground_state": {"method": "r²SCAN", "program": "our DFT code", "energy_above_hull_meV_per_atom": 12, "magnetic_order": "none"}, "notes_on_the_results": {"notes": ["Charges from +3 to −1 were calculated, in a supercell of 56 atoms whose images lie 10.2 Å apart. There, at one mean-value k-point, away from Γ, VASP relaxed 18 defect structures with PBEsol, and then, with r²SCAN, the best at each charge that the defect held. A relaxation stops, often at its first step in the second functional, once it is predicted to gain under 4 meV more in the first or 8 meV in the second, and that gain is counted. One that runs out of steps may have up to 50 meV left. The size correction (after Kumagai and Oba) uses a static permittivity of 12.9 to 15.9 by axis. Of three sites it is on the one that is lowest at a charge of −1, by 0.14 and 0.21 eV in PBEsol. Its other charges were started only there, and on another site its levels may differ.", "Aligned by the mean electrostatic potential, HSE06's valence-band top lies 0.70 eV below r²SCAN's, and its conduction-band bottom level with r²SCAN's, whose gap is 1.00 eV with the supercell's settings. These values leave out spin–orbit coupling, which narrows the ground state's gap by 0.38 eV. Unless it is said below, a deep level stays put while those edges move, so its depth changes by that edge's shift.", "No positive state was found to be stable in the gap (though the crossing (+1/0) lies only 0.08 eV inside the valence band).", "At a charge of −1, it has 4 Cu at 2.65 to 3.13 Å and 2 Bi at 2.99 to 3.16 Å, where S had 3 Cu at 2.23 to 2.26 Å and 1 Bi at 2.61 Å, and lies 0.4 Å off the site. At a charge of 0, with one unpaired electron and 34% of the atoms' spin on one Bi, it has 4 Cu at 2.60 to 3.08 Å and 1 Bi at 3.00 Å, where S had 3 Cu at 2.23 to 2.26 Å and 1 Bi at 2.61 Å, and one Cu atom has moved 0.8 Å off its site.", "These energies put the crystal 12 meV per atom above its competing phases of other formulas, which is within the functional's error, so it is taken as level with them, which narrows the chemical potentials' range or fixes them.", "At a charge of −1 the defect can capture a hole from the valence-band top, which frees 0.87 eV. The atoms then move, by 11.9 amu^½ Å in mass-weighted distance, and give 0.15 eV to phonons, so the emission peaks at 0.72 eV. Of that relaxation, 0.04 eV is the correction for the cell's size, mostly for the ions' polarisation beyond it. The motion and its forces are only those within the cell. By the forces that set off that motion, the phonons' mean energy is 11 meV, and so the Huang–Rhys factor is 13. That makes the band 0.10 eV wide at half its height in the cold, and 0.21 eV at 300 K. The two states' parabolas cross 0.88 eV up, which is the classical barrier to capture without light. Any error in HSE06's gap passes into these energies. Stiff modes rule the phonons' mean energy, and far softer ones the atoms' motion, so that Huang–Rhys factor can't be trusted. In our tests in GaN, this method's emission peaks were 0.15 to 0.9 eV too low.", "These numbers aren't settled, and are only for information. With the Fermi level at the valence-band top, the formation energy came out at 3.17 eV at a charge of +3 and 1.97 eV at +2.", "The supercell's shape and volume were held, and the strain around this Bi reaches its images, so the formation energies may be too high or too low.", "At a charge of +1, where it isn't stable, the last carriers may be the band's own, which only so small a cell holds near the defect. Only the nearest neighbours are listed, so longer bonds may be left out.", "The remaining notes are on the crystal's structure and ground state.", "The ground state's band edges weren't searched for again with spin–orbit coupling, so its gap with that may be too wide."], "on_the_method": {"known_error": "This sort of defect wasn't checked systematically, but donors' levels deeper than 0.1 eV were 0.4 eV from measured ones on average, and anion vacancies' 0.6 eV; formation energies were 0.5 eV off for Schottky and Frenkel pairs, nearly all in halides, and a like calculation of neutral oxygen vacancies was 0.8 eV off."}}, "run_times": {"this_property": ["Our DFT code, r²SCAN single point (28 atoms, 24 k-points): 42 s on 4 vCPUs (AMD EPYC).", "Our DFT code, HSE06 single point with band energies (28 atoms, 36 k-points, bands at 4 k-points): 11 min on 32 vCPUs (Intel Xeon).", "Our DFT code, r²SCAN single point with band energies (28 atoms, 54 k-points, bands at 4 k-points): 18 s on 16 vCPUs (Intel Xeon).", "Our DFT code, r²SCAN DFPT Γ-point phonons, permittivity and Born charges with their ground state (28 atoms, 54 k-points, further k-points of its own for the field's response): 6.0 min on 16 vCPUs (AMD EPYC).", "pydefect, finite-size charge corrections, 20 runs: 2 to 3 s each on 4 vCPUs (AMD EPYC), summing to 45 s.", "Its runs, timed or not, include those on the perfect crystal, and any on an element, but not those behind its hull of competing phases."]}}